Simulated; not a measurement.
{"formula": "Rh2Pd13", "space_group": "P-1", "property": "plasma frequency and Fermi velocity", "method": {"name": "r²SCAN", "program": "The DFT code and BoltzTraP2 26.3.1", "known_error": "In our tests on 28 metals, its plasma frequencies missed the measured ones by 13% in the median and were mostly too high, most of all in the magnets Fe and FeSn, at 1.7 and 2.6 times the measured."}, "notes": ["These are the figures of the magnetic order that is given, and can change much with that order.", "The remaining notes are on the crystal's structure and ground state.", "r²SCAN can give a metal moments that are too large, or that the real one lacks, and can choose the wrong order."], "caution": "Some of these results are doubtful; see the notes after them.", "structure": {"cell": {"a": 4.78, "b": 6.172, "c": 8.279, "alpha": 102.96, "beta": 106.63, "gamma": 97.37}, "sites": [["Rh", "2i", 0.4009, 0.8057, 0.5324], ["Pd", "1a", 0, 0, 0], ["Pd", "2i", 0.0043, 0.0029, 0.3353], ["Pd", "2i", 0.1972, 0.3998, 0.5984], ["Pd", "2i", 0.2001, 0.4007, 0.9336], ["Pd", "2i", 0.2079, 0.4032, 0.2701], ["Pd", "2i", 0.397, 0.8005, 0.8637], ["Pd", "2i", 0.4024, 0.8011, 0.2028]], "relaxed_in": "r²SCAN", "starting_structure": "a calculated one from the Alexandria database"}, "values": {"plasma_frequency_eV": null, "rms_fermi_velocity_1e5_m_per_s": null, "resistivity_times_mean_free_path_1e-16_ohm_m2": null, "spin_polarisation_of_current_percent": null}, "ground_state": {"method": "r²SCAN", "program": "dft", "energy_above_hull_meV_per_atom": 22, "magnetic_order": "ferromagnetic"}, "notes_on_the_results": {"notes": ["The sums over the Fermi surface are at 300 K, without spin–orbit coupling. The plasma frequency is Drude's, unscreened. All electrons are taken to have one mean free path λ, which isn't calculated. Correlations that make electrons heavier are left out. The figures below failed a check, so they are only a guide, and aren't given as values.", "The plasma frequency is 5.20 eV at 14° from c, 5.02 at 4° from b and 4.89 at 4° from the normal to the bc plane, with a root mean square of 5.04. The root-mean-square velocity is 3.93 × 10⁵ m/s.", "The resistivity times λ is 9.64 × 10⁻¹⁶ Ω m² at 18° from c, 11.0 at 7° from b and 11.4 at 11° from the normal to the bc plane, with a harmonic mean of 10.6.", "The mean plasma frequency is 4.31 eV for the majority spin and 2.61 eV for the minority spin, which add in squares. In these sums the two spins have 0.11 and 0.82 states per eV and atom, with root-mean-square velocities of 9.64 and 2.18 × 10⁵ m/s. With one relaxation time, the current's spin polarisation is 46%, in favour of the majority spin.", "These figures aren't quite converged: between the two densest k-meshes that were used, the lowest, the middle and the highest plasma frequency differ by 0.33, 0.24 and 0.22 eV, and their root mean square by 5%.", "These figures fail our check of the slopes at some points, where the interpolated ones are about 7% too shallow.", "The remaining notes are on the crystal's structure and ground state.", "The ground state leaves out spin–orbit coupling, which is strong on Rh, and can change or remove the moments, and with them the order and any gap."]}, "run_times": {"this_property": ["r²SCAN single point with band energies, 74 runs (15 atoms, 432 k-points, spin-polarised): from 54 s to 5.2 min (both of those: bands at 263 k-points) on 16 vCPUs, summing to 2.2 h.", "BoltzTraP2, band interpolation and Boltzmann transport, 3 runs (15 atoms): from 30 s (31 bands, 176 irreducible k-points) to 50 s (33 bands, 1,426 irreducible k-points) on 4 vCPUs (AMD EPYC), summing to 2.1 min.", "BoltzTraP2, band interpolation and Boltzmann transport, 2 runs (15 atoms, 33 bands): 67 s (3,916 irreducible k-points) and 5.5 min (11,026 irreducible k-points) on 32 vCPUs (AMD EPYC).", "Together these used 39 vCPU-hours."]}}